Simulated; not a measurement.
{"material": "Mg on ZnTe(110)", "family": "semiconductors under one contact", "design": {"semiconductor": "ZnTe", "face": "(110)", "contact": "Mg"}, "name": "Mg on ZnTe(110)", "semiconductor": "ZnTe", "semiconductor_face": "(110)", "contact": "Mg", "contact_structure": "hcp", "contact_space_group": "P6_3/mmc", "spin": "none, so any magnetic order is left out", "terminating_element": null, "segregated_element": null, "method": "Periodic cells of alternating semiconductor and contact, each with two interfaces and its own orientation of the contact, which takes the strain. The learned potential PET-MAD chose each cell's endings and arrangement. Our DFT code then relaxed all but the semiconductor's middle in r²SCAN (PAW, 480 eV). A barrier joins r²SCAN's Fermi level to the bulk's HSE06 band edges through the electrostatic potential in that middle, with spin–orbit coupling in the valence edge. It and the interface energy are means of the cell's two interfaces. The interface energy is against the bulk semiconductor and the strained contact, whose strain energy is the learned potential's, at the chemical potentials given, which are in the middle of any range that is left free, and against the pure element for any added atoms. That with no reservoir has each cell at the potentials that favour it least, of those that the two crystals allow. A relaxation has settled once its forces are under 0.12 eV/Å and the next step promises under 0.03 eV, or once they are under 0.35 eV/Å and two steps have gained under 0.03 eV.", "check_against_measurements": {"summary": "The calculated electron barriers were compared with 84 published values, for cleanly laid metals and a few silicides on 16 semiconductors, and their difference between two semiconductors under one contact was 0.42 eV off (root mean square), or 0.38 eV without two partly finished cases. Diamond, SiC, GaN and ZnO were then set aside, as their barriers had been 0.6 to 1.2 eV off in separate checks of changing the contact, and on the other eleven it was 0.30 eV off, against 0.58 eV for predicting none, with barriers that were 0.16 eV too low on average, and nearly 0.4 eV on ZnS, ZnTe and CdTe. The difference between two contacts on one III–V crystal was worse than predicting none, and so was that between two nitrides or other such compounds on Si or Ge. On Ge, counting a later comparison, six of the seven contacts that were calculated under 0.35 eV measure 0.49 to 0.60. The ordered alloys, InAs, GaSb, AlSb, AlP, BP, BAs, BeTe, CdSe, the polar faces of CdS, compound contacts on any of these but Si and Ge, hole barriers, interface energies and the effect of changing the face are unchecked.", "properties": {"electron barrier": {"bar": "missed, with an error in a change of 0.42 eV, against a bar of 0.40 and 1.50 for predicting no change, once two partly finished cases are counted", "least_change_taken_as_resolved": "0.45 eV"}}, "failed": {"a barrier's change between two contacts on one III–V crystal": "an error in a change of 0.22 eV, against a bar of 0.40 and 0.17 for predicting no change", "a barrier's change between two nitrides or other such compounds on Si or Ge": "an error in a change of 0.36 eV, against a bar of 0.40 and 0.26 for predicting no change"}}, "notes": ["every interface is clean and at 0 K; the search lets the outer 3 to 4 Å of each crystal mix, which for a reactive metal can take up most or all of the contact, as that may be only 11 Å thick", "the search is short and can miss the lowest arrangement, and the barriers have no image lowering or band bending", "the k-mesh is shifted to leave out the zone's centre, so states at a band's very edge aren't sampled; a negative barrier means that the Fermi level lies in the band, and its size is rough", "VASP supplied the band edges' small steps from the k-mesh to the true extrema, and the spin–orbit shift"], "caution": "Some of these results are doubtful; see the notes after them.", "electron_barrier_eV": 0.79, "hole_barrier_eV": 1.17, "hse06_band_gap_eV": 1.96, "interface_energy_J_per_m2": -0.41, "interface_energy_with_no_reservoir_J_per_m2": 0.02, "values_are": "means over the cells", "cells_without_a_result": 0, "barrier_standard_error_eV": 0.1, "barrier_standard_error_is": "from the 0.14 eV by which such a contact's cells usually scatter", "chemical_potentials_against_the_elements_eV": {"Zn": -0.57, "Te": -0.57, "Mg": 0.0}, "cells": [{"contact_face": "(10-11)", "contact_strains_percent": [-0.1, -5.1], "area_angstrom2": 105.8, "formula": "Mg71Te52Zn42", "electron_barrier_eV": 0.82, "hole_barrier_eV": 1.14, "interface_energy_J_per_m2": -0.45, "rough_electron_barriers_at_the_semiconductors_upper_and_lower_faces_from_the_field_in_its_middle_eV": [0.95, 0.69], "k_mesh": [4, 2, 1], "largest_force_eV_per_angstrom": 0.052, "relaxation_settled": true, "thickest_mixed_layer_angstrom": 3.8, "contact_atoms": 71, "contact_atoms_over_3.6_angstrom_from_the_semiconductors": 35, "structure_from_the_learned_potential": {"lattice_angstrom": [[4.324, 6.115, 0.0], [-12.971, 6.115, 0.0], [-2.666, -1.587, 41.784]], "species": ["Mg", "Mg", "Mg", "Mg", "Mg", "Mg", "Mg", "Mg", "Mg", "Mg", "Mg", "Mg", "Mg", "Mg", "Mg", "Mg", "Mg", "Te", "Mg", "Te", "Mg", "Mg", "Mg", "Te", "Te", "Te", "Te", "Mg", "Mg", "Te", "Te", "Te", "Zn", "Zn", "Zn", "Zn", "Te", "Te", "Te", "Zn", "Te", "Zn", "Te", "Zn", "Zn", "Te", "Te", "Te", "Te", "Zn", "Zn", "Zn", "Zn", "Te", "Te", "Te", "Te", "Zn", "Zn", "Zn", "Zn", "Te", "Te", "Te", "Te", "Zn", "Zn", "Zn", "Zn", "Te", "Te", "Te", "Te", "Zn", "Zn", "Zn", "Zn", "Te", "Te", "Te", "Te", "Zn", "Zn", "Zn", "Zn", "Te", "Te", "Te", "Te", "Zn", "Zn", "Zn", "Zn", "Zn", "Zn", "Te", "Zn", "Te", "Te", "Te", "Zn", "Zn", "Zn", "Te", "Zn", "Te", "Te", "Zn", "Te", "Mg", "Mg", "Te", "Te", "Te", "Mg", "Te", "Mg", "Mg", "Te", "Te", "Mg", "Mg", "Mg", "Mg", "Mg", "Mg", "Mg", "Zn", "Zn", "Mg", "Mg", "Mg", "Mg", "Mg", "Mg", "Mg", "Mg", "Mg", "Mg", "Mg", "Mg", "Mg", "Mg", "Mg", "Mg", "Mg", "Mg", "Mg", "Mg", "Mg", "Mg", "Mg", "Mg", "Mg", "Mg", "Mg", "Mg", "Mg", "Mg", "Mg", "Mg", "Mg", "Mg", "Mg", "Mg"], "cartesian_positions_angstrom": [[-6.722, 11.419, -17.605], [-5.806, 5.095, -17.189], [-0.75, 8.136, -17.114], [-6.302, 8.408, -17.191], [0.17, 5.139, -17.142], [0.996, 2.171, -17.242], [-9.589, 10.567, -16.857], [-1.979, 1.224, -16.861], [-2.769, 4.116, -16.723], [-3.587, 7.344, -16.42], [-9.116, 7.559, -16.435], [-8.917, 4.545, -15.637], [-11.633, 6.375, -14.909], [-6.692, 6.559, -14.713], [-7.435, 9.611, -14.46], [-0.77, 2.481, -14.468], [-6.602, 3.321, -14.442], [-4.186, 4.994, -14.31], [-3.809, 1.916, -14.367], [0.254, 5.038, -14.192], [-10.507, 9.375, -14.219], [-8.719, 5.868, -12.384], [-8.709, 11.942, -12.242], [-6.647, 7.895, -12.112], [-2.049, 7.996, -11.991], [-2.091, 1.743, -11.992], [-10.857, 7.67, -11.976], [-4.302, 6.403, -11.889], [0.012, 6.18, -11.686], [-8.671, 4.622, -9.828], [-8.683, 10.685, -9.75], [-4.3, 4.682, -9.712], [-6.498, 9.213, -9.694], [-6.476, 3.184, -9.675], [-10.764, 9.081, -9.686], [-2.184, 3.12, -9.671], [0.041, 4.504, -9.585], [-6.494, 7.638, -7.595], [-2.151, 7.682, -7.592], [-8.645, 6.086, -7.579], [-2.17, 1.529, -7.583], [-8.662, 12.212, -7.558], [-10.811, 7.592, -7.551], [-4.308, 6.156, -7.511], [-0.005, 6.142, -7.499], [-8.647, 4.586, -5.405], [-4.324, 4.586, -5.405], [-8.647, 10.701, -5.405], [0.0, 4.586, -5.405], [-6.486, 9.172, -5.405], [-6.486, 3.057, -5.405], [2.162, 3.057, -5.405], [-2.162, 3.057, -5.405], [-6.486, 7.643, -3.243], [-2.162, 7.643, -3.243], [-10.809, 7.643, -3.243], [-2.162, 1.529, -3.243], [-8.647, 6.115, -3.243], [-4.324, 6.115, -3.243], [-12.971, 6.115, -3.243], [0.0, 6.115, -3.243], [-8.647, 4.586, -1.081], [-4.324, 4.586, -1.081], [-8.647, 10.701, -1.081], [0.0, 4.586, -1.081], [-6.486, 9.172, -1.081], [-6.486, 3.057, -1.081], [-10.809, 9.172, -1.081], [-2.162, 3.057, -1.081], [-6.486, 7.643, 1.081], [-2.162, 7.643, 1.081], [-10.809, 7.643, 1.081], [-2.162, 1.529, 1.081], [-8.647, 6.115, 1.081], [-4.324, 6.115, 1.081], [-12.971, 6.115, 1.081], [0.0, 6.115, 1.081], [-8.647, 4.586, 3.243], [-4.324, 4.586, 3.243], [-8.647, 10.701, 3.243], [0.0, 4.586, 3.243], [-6.486, 9.172, 3.243], [-6.486, 3.057, 3.243], [-10.809, 9.172, 3.243], [-2.162, 3.057, 3.243], [-6.486, 7.643, 5.405], [-2.162, 7.643, 5.405], [-10.809, 7.643, 5.405], [-2.162, 1.529, 5.405], [-8.647, 6.115, 5.405], [-4.324, 6.115, 5.405], [-12.971, 6.115, 5.405], [0.0, 6.115, 5.405], [-6.483, 9.169, 7.533], [-2.167, 3.078, 7.536], [-8.642, 4.559, 7.563], [2.151, 3.064, 7.536], [-8.649, 10.684, 7.56], [-4.327, 4.593, 7.577], [-0.003, 4.594, 7.597], [-2.147, 9.152, 7.586], [-0.022, 0.068, 9.618], [-8.631, 6.085, 9.696], [-6.494, 7.615, 9.668], [-4.291, 6.153, 9.698], [-10.79, 7.618, 9.683], [-2.174, 1.549, 9.699], [-0.025, 6.15, 9.727], [-2.158, 7.679, 9.812], [-6.551, 9.336, 11.798], [2.097, 3.167, 11.875], [-4.314, 4.722, 11.952], [-8.559, 4.662, 11.977], [-8.715, 11.037, 12.009], [-2.073, 3.084, 12.016], [0.008, 4.915, 12.137], [-2.044, 9.034, 12.315], [-0.507, 0.811, 14.186], [-6.807, 8.038, 14.278], [-10.751, 7.681, 14.273], [-8.514, 5.769, 14.575], [-3.96, 5.104, 14.702], [-3.128, 2.025, 14.769], [-4.145, 8.572, 14.746], [-0.857, 4.257, 14.912], [-8.893, 9.916, 14.873], [-1.642, 7.285, 15.174], [1.79, 5.443, 15.204], [-6.502, 3.989, 15.659], [1.285, 3.19, 16.878], [-11.061, 6.14, 16.893], [-5.438, 6.146, 17.126], [-6.19, 9.235, 17.035], [-4.582, 3.094, 17.315], [0.385, 6.226, 17.279], [-1.567, 2.224, 17.408], [-2.456, 5.262, 17.52], [-8.286, 5.105, 17.624], [3.428, 5.275, 17.448], [-3.234, 8.26, 17.717], [-8.942, 8.194, 17.769], [-6.149, 4.225, 19.76], [-6.757, 7.256, 19.581], [-7.476, 10.405, 19.499], [0.518, 1.272, 19.415], [-0.319, 4.289, 19.6], [-1.078, 7.304, 19.753], [-4.712, 9.426, 20.261], [-9.684, 6.342, 20.112], [-10.406, 9.576, 19.992], [1.901, 6.528, 19.948], [-3.187, 3.393, 20.078], [-3.947, 6.374, 20.17], [-7.644, 5.403, 22.226], [-8.243, 8.495, 21.827], [-8.935, 11.698, 21.874], [-0.975, 2.447, 22.064], [-1.805, 5.423, 22.19], [-2.57, 8.429, 22.263], [-6.287, 10.658, 22.774], [-11.082, 7.638, 22.495], [1.181, 4.659, 22.448], [0.443, 7.659, 22.544], [-4.749, 4.541, 22.719], [-5.555, 7.578, 22.731]]}, "structure_relaxed_in_r2scan": {"lattice_angstrom": [[4.324, 6.115, 0.0], [-12.971, 6.115, 0.0], [-2.688, -1.615, 41.787]], "species": ["Mg", "Mg", "Mg", "Mg", "Mg", "Mg", "Mg", "Mg", "Mg", "Mg", "Mg", "Mg", "Mg", "Mg", "Mg", "Mg", "Mg", "Te", "Mg", "Te", "Mg", "Mg", "Mg", "Te", "Te", "Te", "Te", "Mg", "Mg", "Te", "Te", "Te", "Zn", "Zn", "Zn", "Zn", "Te", "Te", "Te", "Zn", "Te", "Zn", "Te", "Zn", "Zn", "Te", "Te", "Te", "Te", "Zn", "Zn", "Zn", "Zn", "Te", "Te", "Te", "Te", "Zn", "Zn", "Zn", "Zn", "Te", "Te", "Te", "Te", "Zn", "Zn", "Zn", "Zn", "Te", "Te", "Te", "Te", "Zn", "Zn", "Zn", "Zn", "Te", "Te", "Te", "Te", "Zn", "Zn", "Zn", "Zn", "Te", "Te", "Te", "Te", "Zn", "Zn", "Zn", "Zn", "Zn", "Zn", "Te", "Zn", "Te", "Te", "Te", "Zn", "Zn", "Zn", "Te", "Zn", "Te", "Te", "Zn", "Te", "Mg", "Mg", "Te", "Te", "Te", "Mg", "Te", "Mg", "Mg", "Te", "Te", "Mg", "Mg", "Mg", "Mg", "Mg", "Mg", "Mg", "Zn", "Zn", "Mg", "Mg", "Mg", "Mg", "Mg", "Mg", "Mg", "Mg", "Mg", "Mg", "Mg", "Mg", "Mg", "Mg", "Mg", "Mg", "Mg", "Mg", "Mg", "Mg", "Mg", "Mg", "Mg", "Mg", "Mg", "Mg", "Mg", "Mg", "Mg", "Mg", "Mg", "Mg", "Mg", "Mg", "Mg", "Mg"], "cartesian_positions_angstrom": [[-6.745, 11.416, -17.58], [-5.857, 5.093, -17.16], [-0.757, 8.151, -17.143], [-6.302, 8.428, -17.168], [0.191, 5.158, -17.122], [1.008, 2.153, -17.227], [-9.58, 10.603, -16.804], [-1.984, 1.241, -16.931], [-2.747, 4.138, -16.703], [-3.588, 7.368, -16.493], [-9.088, 7.576, -16.441], [-8.882, 4.563, -15.675], [-11.527, 6.39, -14.876], [-6.706, 6.591, -14.717], [-7.432, 9.599, -14.464], [-0.734, 2.387, -14.514], [-6.555, 3.326, -14.46], [-4.186, 5.062, -14.341], [-3.792, 1.854, -14.464], [0.205, 4.978, -14.176], [-10.52, 9.345, -14.208], [-8.747, 5.844, -12.457], [-8.722, 11.896, -12.308], [-6.661, 7.888, -12.071], [-2.062, 8.005, -11.976], [-2.1, 1.716, -12.008], [-10.868, 7.657, -11.945], [-4.316, 6.423, -11.892], [-0.008, 6.179, -11.704], [-8.681, 4.627, -9.821], [-8.682, 10.691, -9.741], [-4.304, 4.679, -9.708], [-6.507, 9.208, -9.698], [-6.492, 3.188, -9.681], [-10.752, 9.072, -9.697], [-2.184, 3.108, -9.709], [0.039, 4.501, -9.58], [-6.495, 7.639, -7.573], [-2.151, 7.685, -7.578], [-8.649, 6.084, -7.601], [-2.171, 1.533, -7.576], [-8.667, 12.212, -7.579], [-10.812, 7.595, -7.529], [-4.308, 6.156, -7.528], [-0.006, 6.141, -7.519], [-8.647, 4.586, -5.405], [-4.324, 4.586, -5.405], [-8.647, 10.701, -5.405], [0.0, 4.586, -5.405], [-6.486, 9.172, -5.405], [-6.486, 3.057, -5.405], [2.162, 3.057, -5.405], [-2.162, 3.057, -5.405], [-6.486, 7.643, -3.243], [-2.162, 7.643, -3.243], [-10.809, 7.643, -3.243], [-2.162, 1.529, -3.243], [-8.647, 6.115, -3.243], [-4.324, 6.115, -3.243], [-12.971, 6.115, -3.243], [0.0, 6.115, -3.243], [-8.647, 4.586, -1.081], [-4.324, 4.586, -1.081], [-8.647, 10.701, -1.081], [0.0, 4.586, -1.081], [-6.486, 9.172, -1.081], [-6.486, 3.057, -1.081], [-10.809, 9.172, -1.081], [-2.162, 3.057, -1.081], [-6.486, 7.643, 1.081], [-2.162, 7.643, 1.081], [-10.809, 7.643, 1.081], [-2.162, 1.529, 1.081], [-8.647, 6.115, 1.081], [-4.324, 6.115, 1.081], [-12.971, 6.115, 1.081], [0.0, 6.115, 1.081], [-8.647, 4.586, 3.243], [-4.324, 4.586, 3.243], [-8.647, 10.701, 3.243], [0.0, 4.586, 3.243], [-6.486, 9.172, 3.243], [-6.486, 3.057, 3.243], [-10.809, 9.172, 3.243], [-2.162, 3.057, 3.243], [-6.486, 7.643, 5.405], [-2.162, 7.643, 5.405], [-10.809, 7.643, 5.405], [-2.162, 1.529, 5.405], [-8.647, 6.115, 5.405], [-4.324, 6.115, 5.405], [-12.971, 6.115, 5.405], [0.0, 6.115, 5.405], [-6.483, 9.179, 7.542], [-2.173, 3.083, 7.549], [-8.638, 4.568, 7.55], [2.15, 3.073, 7.544], [-8.65, 10.694, 7.546], [-4.332, 4.598, 7.561], [-0.007, 4.598, 7.581], [-2.149, 9.149, 7.608], [-0.039, 0.074, 9.627], [-8.635, 6.098, 9.701], [-6.496, 7.635, 9.66], [-4.295, 6.151, 9.708], [-10.798, 7.627, 9.661], [-2.191, 1.554, 9.684], [-0.043, 6.148, 9.74], [-2.168, 7.686, 9.812], [-6.561, 9.392, 11.787], [2.112, 3.164, 11.881], [-4.337, 4.712, 11.918], [-8.562, 4.7, 11.957], [-8.731, 11.068, 11.991], [-2.097, 3.081, 12.036], [0.002, 4.886, 12.102], [-2.082, 9.043, 12.384], [-0.488, 0.805, 14.247], [-6.827, 8.113, 14.243], [-10.742, 7.653, 14.228], [-8.433, 5.78, 14.584], [-3.946, 5.103, 14.681], [-3.102, 2.036, 14.802], [-4.165, 8.533, 14.796], [-0.852, 4.26, 14.916], [-8.931, 9.897, 14.943], [-1.621, 7.282, 15.16], [1.785, 5.455, 15.185], [-6.486, 3.986, 15.614], [1.314, 3.164, 16.868], [-11.029, 6.136, 16.913], [-5.42, 6.166, 17.112], [-6.174, 9.202, 17.077], [-4.593, 3.118, 17.312], [0.387, 6.218, 17.271], [-1.574, 2.244, 17.427], [-2.459, 5.279, 17.53], [-8.254, 5.107, 17.638], [3.449, 5.262, 17.482], [-3.204, 8.271, 17.716], [-8.917, 8.188, 17.757], [-6.129, 4.237, 19.785], [-6.75, 7.26, 19.599], [-7.475, 10.396, 19.533], [0.523, 1.26, 19.434], [-0.317, 4.293, 19.601], [-1.074, 7.316, 19.753], [-4.695, 9.432, 20.255], [-9.678, 6.332, 20.122], [-10.406, 9.565, 20.004], [1.911, 6.518, 19.953], [-3.19, 3.395, 20.084], [-3.938, 6.392, 20.145], [-7.657, 5.384, 22.269], [-8.264, 8.474, 21.877], [-8.95, 11.688, 21.908], [-0.972, 2.441, 22.097], [-1.815, 5.414, 22.168], [-2.58, 8.436, 22.294], [-6.298, 10.646, 22.756], [-11.09, 7.628, 22.511], [1.179, 4.635, 22.458], [0.467, 7.658, 22.559], [-4.757, 4.535, 22.726], [-5.549, 7.57, 22.677]]}}, {"contact_face": "(0001)", "contact_strains_percent": [4.6, -3.9], "area_angstrom2": 105.8, "formula": "Mg83Te51Zn41", "electron_barrier_eV": 0.76, "hole_barrier_eV": 1.2, "interface_energy_J_per_m2": -0.37, "rough_electron_barriers_at_the_semiconductors_upper_and_lower_faces_from_the_field_in_its_middle_eV": [0.65, 0.86], "k_mesh": [4, 2, 1], "largest_force_eV_per_angstrom": 0.051, "relaxation_settled": true, "thickest_mixed_layer_angstrom": 2.6, "contact_atoms": 83, "contact_atoms_over_3.6_angstrom_from_the_semiconductors": 52, "structure_from_the_learned_potential": {"lattice_angstrom": [[0.0, 6.115, 0.0], [-17.295, 0.0, 0.0], [5.491, 2.633, 44.211]], "species": ["Mg", "Mg", "Mg", "Mg", "Mg", "Mg", "Mg", "Mg", "Mg", "Mg", "Mg", "Mg", "Mg", "Mg", "Mg", "Mg", "Te", "Mg", "Te", "Mg", "Mg", "Mg", "Te", "Te", "Mg", "Mg", "Te", "Mg", "Te", "Te", "Zn", "Zn", "Te", "Te", "Te", "Zn", "Zn", "Te", "Te", "Zn", "Te", "Te", "Zn", "Zn", "Zn", "Te", "Te", "Te", "Te", "Zn", "Zn", "Zn", "Zn", "Te", "Te", "Te", "Te", "Zn", "Zn", "Zn", "Zn", "Te", "Te", "Te", "Te", "Zn", "Zn", "Zn", "Zn", "Te", "Te", "Te", "Te", "Zn", "Zn", "Zn", "Zn", "Te", "Te", "Te", "Te", "Zn", "Zn", "Zn", "Zn", "Te", "Te", "Te", "Te", "Zn", "Zn", "Zn", "Zn", "Te", "Te", "Zn", "Te", "Zn", "Zn", "Zn", "Te", "Zn", "Zn", "Zn", "Zn", "Te", "Te", "Te", "Te", "Mg", "Te", "Mg", "Mg", "Te", "Te", "Te", "Mg", "Mg", "Mg", "Te", "Mg", "Mg", "Mg", "Mg", "Mg", "Zn", "Mg", "Mg", "Mg", "Mg", "Mg", "Mg", "Mg", "Mg", "Mg", "Mg", "Mg", "Mg", "Mg", "Mg", "Mg", "Mg", "Mg", "Mg", "Mg", "Mg", "Mg", "Mg", "Mg", "Mg", "Mg", "Mg", "Mg", "Mg", "Mg", "Mg", "Mg", "Mg", "Mg", "Mg", "Mg", "Mg", "Mg", "Mg", "Mg", "Mg", "Mg", "Mg", "Mg", "Mg", "Mg", "Mg", "Mg", "Mg", "Mg"], "cartesian_positions_angstrom": [[-12.044, 4.803, -17.344], [-0.776, 4.736, -17.307], [-6.383, 1.679, -17.279], [-6.358, 4.714, -17.286], [-15.068, 3.306, -17.196], [-15.057, 0.196, -17.214], [-3.545, 3.173, -17.107], [-9.201, 0.16, -17.134], [-9.197, 3.143, -17.114], [-3.522, 0.187, -17.0], [-12.164, 1.775, -16.966], [-0.563, 1.702, -16.764], [-13.653, 4.796, -14.863], [-16.537, 4.912, -14.817], [-14.654, 1.748, -14.643], [-11.217, 0.269, -14.594], [-4.248, 4.892, -14.505], [-6.419, 3.069, -14.533], [-8.719, 4.847, -14.438], [-11.157, 3.315, -14.355], [-1.762, 3.552, -14.2], [-0.04, 6.006, -12.097], [-2.098, 1.764, -12.051], [-6.484, 1.773, -12.057], [-4.286, 0.111, -12.015], [-13.061, 6.008, -12.039], [-10.889, 1.724, -11.991], [-8.645, 0.094, -11.949], [-15.183, 1.665, -11.914], [-4.301, 4.61, -9.747], [-2.149, 3.056, -9.723], [-6.454, 3.102, -9.732], [-8.64, 4.59, -9.713], [-0.015, 4.591, -9.7], [-12.974, 4.566, -9.685], [-15.155, 3.089, -9.665], [-10.808, 3.101, -9.635], [-6.476, 1.539, -7.6], [-2.173, 1.53, -7.578], [-4.319, 6.111, -7.555], [-15.14, 1.52, -7.562], [-10.8, 1.507, -7.564], [-0.014, 6.122, -7.542], [-12.981, 6.123, -7.537], [-8.624, 6.12, -7.539], [-12.971, 4.586, -5.405], [-8.647, 4.586, -5.405], [-4.324, 4.586, -5.405], [0.0, 4.586, -5.405], [-10.809, 3.057, -5.405], [-6.486, 3.057, -5.405], [-2.162, 3.057, -5.405], [-15.133, 3.057, -5.405], [-10.809, 1.529, -3.243], [-6.486, 1.529, -3.243], [-2.162, 1.529, -3.243], [-15.133, 1.529, -3.243], [-8.647, 0.0, -3.243], [-4.324, 0.0, -3.243], [0.0, 0.0, -3.243], [-12.971, 0.0, -3.243], [-8.647, 4.586, -1.081], [-4.324, 4.586, -1.081], [0.0, 4.586, -1.081], [-12.971, 4.586, -1.081], [-6.486, 3.057, -1.081], [-2.162, 3.057, -1.081], [-15.133, 3.057, -1.081], [-10.809, 3.057, -1.081], [-6.486, 1.529, 1.081], [-2.162, 1.529, 1.081], [-15.133, 1.529, 1.081], [-10.809, 1.529, 1.081], [-4.324, 0.0, 1.081], [0.0, 0.0, 1.081], [-12.971, 0.0, 1.081], [-8.647, 0.0, 1.081], [-4.324, 4.586, 3.243], [0.0, 4.586, 3.243], [-12.971, 4.586, 3.243], [-8.647, 4.586, 3.243], [-2.162, 3.057, 3.243], [-15.133, 3.057, 3.243], [-10.809, 3.057, 3.243], [-6.486, 3.057, 3.243], [-2.162, 1.529, 5.405], [-15.133, 1.529, 5.405], [-10.809, 1.529, 5.405], [-6.486, 1.529, 5.405], [0.0, 0.0, 5.405], [-12.971, 0.0, 5.405], [-8.647, 0.0, 5.405], [-4.324, 0.0, 5.405], [-12.986, 4.513, 7.527], [-17.278, 4.526, 7.528], [-6.463, 3.092, 7.529], [-8.658, 4.586, 7.56], [-10.799, 3.041, 7.558], [-2.154, 3.023, 7.571], [-15.144, 2.984, 7.586], [-4.295, 4.609, 7.607], [-12.958, 5.987, 9.626], [-8.672, 0.067, 9.63], [-0.111, 5.997, 9.639], [-4.248, 0.142, 9.669], [-6.492, 1.587, 9.709], [-10.868, 1.592, 9.805], [-15.175, 1.495, 9.808], [-2.082, 1.647, 9.829], [-13.076, 1.757, 11.799], [-8.919, 4.819, 11.888], [-6.548, 3.254, 11.954], [-17.306, 1.852, 11.992], [-4.255, 5.056, 12.068], [-12.987, 4.708, 12.073], [-0.168, 4.736, 12.07], [-9.764, 2.178, 12.664], [-15.254, 4.764, 13.818], [-1.974, 6.054, 13.894], [-15.157, 1.641, 13.994], [-5.015, 1.05, 14.03], [-2.243, 2.892, 14.056], [-11.35, 6.002, 14.191], [-7.982, 5.75, 14.36], [-12.346, 2.836, 14.395], [-7.404, 2.418, 14.45], [-5.153, 4.038, 14.542], [-9.628, 2.639, 16.082], [-0.791, 4.393, 16.496], [-15.223, 2.987, 16.62], [-0.879, 1.331, 16.587], [-3.678, 5.694, 16.637], [-15.282, 5.989, 16.714], [-6.624, 0.982, 16.718], [-12.475, 4.446, 16.82], [-3.79, 2.618, 16.762], [-6.922, 4.014, 16.86], [-9.664, 5.703, 16.902], [-12.36, 1.317, 16.941], [-14.227, 4.39, 19.356], [-14.257, 1.345, 19.3], [-17.122, 5.84, 19.225], [-2.657, 4.21, 19.23], [-17.097, 2.786, 19.188], [-2.684, 1.146, 19.256], [-5.556, 5.73, 19.272], [-8.46, 4.42, 19.433], [-5.582, 2.682, 19.328], [-8.495, 1.375, 19.213], [-11.364, 5.957, 19.437], [-11.275, 2.926, 19.295], [-12.424, 4.375, 21.943], [-12.442, 1.33, 21.918], [-15.302, 5.899, 21.869], [-0.871, 4.334, 21.8], [-15.312, 2.849, 21.886], [-0.88, 1.281, 21.841], [-3.759, 5.796, 21.844], [-6.633, 4.253, 21.915], [-3.749, 2.736, 21.848], [-6.663, 1.186, 21.84], [-9.54, 5.87, 21.947], [-9.539, 2.808, 21.892], [-14.189, 4.312, 24.571], [-14.319, 1.256, 24.464], [-17.112, 5.824, 24.397], [-2.681, 4.28, 24.401], [-17.103, 2.784, 24.456], [-2.717, 1.214, 24.461], [-5.551, 5.836, 24.449], [-8.416, 4.356, 24.525], [-5.542, 2.803, 24.432], [-8.46, 1.301, 24.421], [-11.372, 5.852, 24.51], [-11.358, 2.816, 24.482]]}, "structure_relaxed_in_r2scan": {"lattice_angstrom": [[0.0, 6.115, 0.0], [-17.295, 0.0, 0.0], [5.495, 2.604, 44.207]], "species": ["Mg", "Mg", "Mg", "Mg", "Mg", "Mg", "Mg", "Mg", "Mg", "Mg", "Mg", "Mg", "Mg", "Mg", "Mg", "Mg", "Te", "Mg", "Te", "Mg", "Mg", "Mg", "Te", "Te", "Mg", "Mg", "Te", "Mg", "Te", "Te", "Zn", "Zn", "Te", "Te", "Te", "Zn", "Zn", "Te", "Te", "Zn", "Te", "Te", "Zn", "Zn", "Zn", "Te", "Te", "Te", "Te", "Zn", "Zn", "Zn", "Zn", "Te", "Te", "Te", "Te", "Zn", "Zn", "Zn", "Zn", "Te", "Te", "Te", "Te", "Zn", "Zn", "Zn", "Zn", "Te", "Te", "Te", "Te", "Zn", "Zn", "Zn", "Zn", "Te", "Te", "Te", "Te", "Zn", "Zn", "Zn", "Zn", "Te", "Te", "Te", "Te", "Zn", "Zn", "Zn", "Zn", "Te", "Te", "Zn", "Te", "Zn", "Zn", "Zn", "Te", "Zn", "Zn", "Zn", "Zn", "Te", "Te", "Te", "Te", "Mg", "Te", "Mg", "Mg", "Te", "Te", "Te", "Mg", "Mg", "Mg", "Te", "Mg", "Mg", "Mg", "Mg", "Mg", "Zn", "Mg", "Mg", "Mg", "Mg", "Mg", "Mg", "Mg", "Mg", "Mg", "Mg", "Mg", "Mg", "Mg", "Mg", "Mg", "Mg", "Mg", "Mg", "Mg", "Mg", "Mg", "Mg", "Mg", "Mg", "Mg", "Mg", "Mg", "Mg", "Mg", "Mg", "Mg", "Mg", "Mg", "Mg", "Mg", "Mg", "Mg", "Mg", "Mg", "Mg", "Mg", "Mg", "Mg", "Mg", "Mg", "Mg", "Mg", "Mg", "Mg"], "cartesian_positions_angstrom": [[-12.048, 4.801, -17.369], [-0.784, 4.753, -17.352], [-6.391, 1.69, -17.274], [-6.381, 4.734, -17.284], [-15.035, 3.309, -17.234], [-15.011, 0.219, -17.252], [-3.553, 3.196, -17.111], [-9.191, 0.166, -17.118], [-9.205, 3.165, -17.114], [-3.549, 0.192, -16.979], [-12.152, 1.768, -17.033], [-0.548, 1.71, -16.782], [-13.661, 4.802, -14.881], [-16.545, 4.956, -14.872], [-14.571, 1.778, -14.609], [-11.208, 0.264, -14.634], [-4.236, 4.864, -14.466], [-6.438, 3.04, -14.579], [-8.757, 4.843, -14.374], [-11.178, 3.283, -14.382], [-1.741, 3.521, -14.227], [-0.064, 5.963, -12.153], [-2.097, 1.756, -12.033], [-6.488, 1.781, -12.055], [-4.293, 0.119, -12.026], [-13.053, 6.003, -12.074], [-10.884, 1.722, -11.965], [-8.647, 0.098, -11.935], [-15.205, 1.613, -11.88], [-4.298, 4.613, -9.737], [-2.139, 3.053, -9.736], [-6.454, 3.105, -9.748], [-8.644, 4.586, -9.69], [-0.012, 4.594, -9.695], [-12.977, 4.566, -9.688], [-15.159, 3.074, -9.691], [-10.816, 3.091, -9.644], [-6.474, 1.545, -7.591], [-2.171, 1.533, -7.566], [-4.32, 6.115, -7.569], [-15.141, 1.523, -7.548], [-10.804, 1.508, -7.547], [-0.013, 6.124, -7.562], [-12.985, 6.122, -7.561], [-8.625, 6.128, -7.551], [-12.971, 4.586, -5.405], [-8.647, 4.586, -5.405], [-4.324, 4.586, -5.405], [0.0, 4.586, -5.405], [-10.809, 3.057, -5.405], [-6.486, 3.057, -5.405], [-2.162, 3.057, -5.405], [-15.133, 3.057, -5.405], [-10.809, 1.529, -3.243], [-6.486, 1.529, -3.243], [-2.162, 1.529, -3.243], [-15.133, 1.529, -3.243], [-8.647, 0.0, -3.243], [-4.324, 0.0, -3.243], [0.0, 0.0, -3.243], [-12.971, 0.0, -3.243], [-8.647, 4.586, -1.081], [-4.324, 4.586, -1.081], [0.0, 4.586, -1.081], [-12.971, 4.586, -1.081], [-6.486, 3.057, -1.081], [-2.162, 3.057, -1.081], [-15.133, 3.057, -1.081], [-10.809, 3.057, -1.081], [-6.486, 1.529, 1.081], [-2.162, 1.529, 1.081], [-15.133, 1.529, 1.081], [-10.809, 1.529, 1.081], [-4.324, 0.0, 1.081], [0.0, 0.0, 1.081], [-12.971, 0.0, 1.081], [-8.647, 0.0, 1.081], [-4.324, 4.586, 3.243], [0.0, 4.586, 3.243], [-12.971, 4.586, 3.243], [-8.647, 4.586, 3.243], [-2.162, 3.057, 3.243], [-15.133, 3.057, 3.243], [-10.809, 3.057, 3.243], [-6.486, 3.057, 3.243], [-2.162, 1.529, 5.405], [-15.133, 1.529, 5.405], [-10.809, 1.529, 5.405], [-6.486, 1.529, 5.405], [0.0, 0.0, 5.405], [-12.971, 0.0, 5.405], [-8.647, 0.0, 5.405], [-4.324, 0.0, 5.405], [-12.989, 4.522, 7.506], [-17.276, 4.543, 7.522], [-6.465, 3.104, 7.545], [-8.656, 4.604, 7.559], [-10.802, 3.056, 7.568], [-2.149, 3.035, 7.585], [-15.146, 2.994, 7.601], [-4.293, 4.62, 7.596], [-12.969, 5.996, 9.612], [-8.681, 0.09, 9.655], [-0.073, 6.011, 9.653], [-4.258, 0.16, 9.685], [-6.495, 1.612, 9.702], [-10.875, 1.606, 9.777], [-15.158, 1.511, 9.79], [-2.073, 1.634, 9.798], [-13.028, 1.746, 11.804], [-8.913, 4.849, 11.888], [-6.56, 3.264, 11.998], [-17.386, 1.835, 12.064], [-4.266, 5.074, 12.066], [-12.979, 4.719, 12.038], [-0.126, 4.731, 12.025], [-9.718, 2.216, 12.822], [-15.238, 4.743, 13.825], [-1.941, 6.009, 13.888], [-15.117, 1.627, 13.935], [-4.993, 1.058, 14.059], [-2.252, 2.839, 14.117], [-11.36, 6.003, 14.198], [-7.948, 5.726, 14.38], [-12.366, 2.854, 14.404], [-7.389, 2.43, 14.445], [-5.14, 4.032, 14.556], [-9.573, 2.622, 16.121], [-0.796, 4.357, 16.5], [-15.228, 2.952, 16.586], [-0.875, 1.304, 16.633], [-3.689, 5.7, 16.671], [-15.286, 5.988, 16.685], [-6.626, 1.008, 16.735], [-12.478, 4.443, 16.832], [-3.786, 2.611, 16.803], [-6.89, 4.037, 16.874], [-9.637, 5.722, 16.919], [-12.397, 1.327, 16.962], [-14.254, 4.369, 19.367], [-14.291, 1.327, 19.3], [-17.143, 5.831, 19.256], [-2.66, 4.214, 19.236], [-17.12, 2.778, 19.224], [-2.678, 1.155, 19.298], [-5.564, 5.738, 19.265], [-8.472, 4.394, 19.432], [-5.584, 2.68, 19.316], [-8.505, 1.376, 19.202], [-11.389, 5.944, 19.443], [-11.301, 2.912, 19.324], [-12.422, 4.364, 21.915], [-12.451, 1.323, 21.908], [-15.306, 5.877, 21.892], [-0.884, 4.317, 21.824], [-15.31, 2.822, 21.902], [-0.889, 1.265, 21.874], [-3.754, 5.8, 21.854], [-6.634, 4.266, 21.906], [-3.746, 2.729, 21.863], [-6.661, 1.196, 21.822], [-9.525, 5.874, 21.932], [-9.526, 2.797, 21.872], [-14.204, 4.302, 24.552], [-14.354, 1.252, 24.475], [-17.14, 5.819, 24.398], [-2.706, 4.28, 24.403], [-17.119, 2.781, 24.459], [-2.73, 1.213, 24.458], [-5.568, 5.834, 24.424], [-8.426, 4.351, 24.504], [-5.561, 2.812, 24.431], [-8.466, 1.301, 24.408], [-11.376, 5.842, 24.492], [-11.347, 2.816, 24.452]]}}], "notes_on_the_results": {"notes": ["in cells 1 and 2 the two interfaces together are rich in the semiconductor's anions, as the search could choose among a face's endings and add atoms; a real contact with fewer to draw on could have another barrier", "in all of its cells the two crystals have mixed, so the interface isn't abrupt: the barrier there is that of the mixed layer found, and not of the contact's own crystal and face, and the interface energy includes the heat of that reaction, as far as this thin cell and short search let it go", "the search could add or remove atoms at the chemical potentials given, as if from a reservoir, and the interface energy includes what that gained; had the two crystals been their only source, with pure elements left over, the same cells would give 0.02 J/m², or less if those elements reacted in turn", "the calculated gap is 0.2 to 0.4 eV narrower than the measured one"]}, "run_times": ["structure search with the learned potential PET-MAD, 2 runs (165 to 175 atoms): 531 to 1,039 s each on 16 vCPUs (AMD EPYC, Intel Xeon).", "r²SCAN relaxation in our DFT code, 2 runs (165 to 175 atoms): 267 to 291 s each on 16 vCPUs (AMD EPYC).", "r²SCAN single point in our DFT code (165 atoms): 887 s on 16 vCPUs (AMD EPYC).", "r²SCAN single point in our DFT code (175 atoms): 156 s on 60 vCPUs (AMD EPYC)."]}